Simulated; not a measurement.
{"material": "amorphous SiO₂/largely crystalline HfO₂ with an oxide layer of 75% Te and 25% Sr", "family": "dipole layers between amorphous silica and largely crystalline hafnia", "design": {"dopant": "Sr", "codopant": "Te", "share": 75}, "added_cations_1e14_per_cm2": {"Sr": 1.81, "Te": 5.44}, "method": "Learned potentials made this structure. NEP89 quenched the two films, and PET-MAD relaxed them, and then, with every mass set to 25 u, melted the middle of the stack at 5000 K, held it at 3200 K for 4.5 ps, cooled it to 1400 K in 9 ps and then to 100 K, and relaxed it. r²SCAN at 500 eV (PAW, Γ point, dipole correction) then relaxed it for up to 12 steps, towards 0.12 eV/Å. Atoms tagged 0 stayed where the potentials put them, and those tagged 2 moved as one body. The undoped stacks' and crystalline oxides' values were calculated beforehand in the DFT code, with the same PAW files. A threshold shift is the vacuum step of a blank, which is the same stack with a layer of HfO₂, less this stack's.", "check_against_measurements": "This method missed its check: for six elements, differences between mean shifts were 0.32 V off, where 0.25 was allowed and predicting no change gives 0.44. That supports a large change's direction, and not its size. The other quantities are unchecked. Measured with Sr alone, in other stacks: the most negative of five caps of unknown dose (Kirsch et al., Applied Physics Letters, 2008), whose shifts were 0.25 to 0.6 V in size (Sivasubramani et al., VLSI Symposium 2007). No measured shift was compared for Te.", "limits": "There is no silicon channel, gate metal or fixed charge, and the layer was put at the interface by hand. The potentials have no explicit long-range electrostatics. PET-MAD's energies favour large dipoles more than r²SCAN's do, so it probably exaggerates differences between layers. The slab's free faces can set its gap. The melt's height is fixed by an assumed volume for each oxide, which the added thickness mostly repeats.", "note": "This is one small glass. Its step scatters from glass to glass by 0.6 to 1.2 V, depending on the layer, so only the mean of many is a prediction. A state's shares are as the DFT code divides it among the atoms, and another division would give other shares.", "zero_of_the_shifts": "The blank only adds HfO₂ to HfO₂, which should shift nothing, yet its vacuum step lies 0.26 ± 0.05 V from that of the stack with no layer, for an unknown cause. So the zero of these shifts is unsure by about that much, and those from the blank were mostly more negative than the measured ones.", "threshold_shift_of_all_cells_V": {"mean": -0.873, "standard_error": 0.079, "cells": 127, "mean_from_the_stack_with_no_layer": -0.61}, "r2SCAN": {"vacuum_step_hafnia_less_silica_eV": -0.111, "slab_gap_eV": 3.574, "highest_filled_state_shares": {"O": 0.78, "Si": 0.0, "Hf": 0.03, "Te": 0.18, "Sr": 0.0}, "lowest_empty_state_shares": {"O": 0.45, "Si": 0.01, "Hf": 0.03, "Te": 0.5, "Sr": 0.0}, "threshold_shift_V": -1.533, "largest_force_left_eV_per_angstrom": 1.333, "dopants": {"Sr": {"effective_coordination_number": 6.1, "oxygen_bond_angstrom": 2.531, "share_of_its_oxygens_on_Si": 0.0, "share_of_its_oxygens_on_Hf": 0.64}, "Te": {"effective_coordination_number": 2.97, "oxygen_bond_angstrom": 1.898, "share_of_its_oxygens_on_Si": 0.12, "share_of_its_oxygens_on_Hf": 0.53}}, "Si_O_Si_bridges": 47, "oxygens_on_one_Si": 2, "O_O_bonds": 0}, "structure_from_the_learned_potentials": {"cell_angstrom": [10.5, 10.5, 30.0], "elements": "O O O O O O Si Si Si O O O Si O Si Si Si Si O O O O O Si O O O Si O O Si O O O Si O O O Si O O Si O O O O O Si Si O Si O O O O O Si O O Si O Si O Si Si Si O O Si O O O O Hf Hf O Hf Hf O O Hf O O O Hf O O O O O O O Hf O Hf O O O O O Hf Hf O O O Hf Hf Hf O Hf O Hf O O O Hf O Hf O O O O O Hf O O O O O Hf O O Hf O Hf O O O Hf O O Hf Hf O Te O O O O O Te O Te Te Te O O O Sr Sr O O O O Te O", "tags": "1100110000001101000110000111010110110110110000010000101110000101010101111222211212222121212221212122212221121111211212122121111222121111111122121111111111111111111111", "positions_angstrom": [[0.935, 5.088, 12.05], [3.104, 5.551, 10.659], [2.245, 6.961, 5.996], [9.739, 0.756, 5.21], [0.913, 1.093, 11.194], [7.333, 10.198, 9.988], [4.377, 3.445, 6.778], [8.325, 4.834, 6.558], [2.793, 5.748, 6.925], [3.972, 4.904, 6.146], [1.731, 2.239, 8.848], [9.006, 8.667, 5.538], [4.964, 0.447, 12.031], [3.85, 9.863, 12.53], [6.05, 4.673, 8.786], [7.818, 0.347, 11.407], [5.438, 9.182, 6.614], [8.047, 7.608, 6.335], [8.058, 1.578, 6.981], [6.198, 3.863, 12.328], [3.707, 7.989, 10.534], [2.16, 9.079, 7.747], [0.265, 2.458, 6.786], [9.608, 6.411, 8.569], [4.755, 3.789, 8.338], [7.035, 3.961, 9.866], [9.814, 7.632, 15.771], [0.36, 10.092, 11.25], [3.973, 8.956, 5.939], [8.729, 4.406, 11.931], [6.451, 1.424, 6.858], [7.932, 1.968, 11.348], [3.624, 4.418, 12.966], [10.213, 9.863, 7.417], [10.092, 4.772, 11.127], [10.463, 3.442, 10.273], [1.187, 9.284, 5.34], [5.479, 6.035, 9.531], [4.896, 3.356, 13.165], [9.506, 5.06, 7.671], [9.673, 6.0, 10.141], [2.503, 4.591, 11.782], [5.422, 9.258, 8.257], [1.712, 4.614, 7.397], [3.032, 2.526, 6.664], [6.487, 8.022, 6.208], [5.645, 2.652, 6.146], [3.937, 6.555, 9.725], [9.346, 2.083, 6.12], [3.34, 6.514, 8.237], [2.411, 8.58, 6.211], [6.914, 4.845, 7.405], [6.522, 0.089, 12.402], [8.411, 7.38, 7.944], [0.297, 9.519, 9.78], [9.289, 10.17, 11.772], [1.228, 2.43, 10.35], [0.404, 7.352, 8.34], [8.251, 6.157, 5.621], [1.647, 2.975, 7.419], [6.047, 0.08, 6.055], [3.048, 8.57, 11.918], [5.942, 1.275, 8.391], [7.46, 3.53, 11.372], [10.173, 9.781, 5.796], [5.88, 10.441, 9.27], [8.738, 3.546, 5.637], [4.811, 0.289, 10.425], [0.667, 8.96, 8.361], [5.127, 8.729, 14.724], [5.238, 3.401, 14.728], [2.407, 3.104, 11.195], [3.802, 6.502, 18.586], [2.039, 4.385, 23.258], [9.036, 4.379, 23.264], [0.287, 0.244, 22.966], [0.292, 6.969, 24.359], [7.253, 7.942, 20.697], [5.429, 6.794, 20.83], [7.29, 5.494, 22.979], [6.72, 9.929, 15.628], [7.29, 0.245, 22.973], [5.542, 5.825, 24.79], [0.272, 2.966, 22.775], [3.788, 1.716, 24.359], [1.725, 1.349, 16.488], [2.037, 0.576, 24.776], [7.313, 1.281, 19.1], [5.536, 3.013, 24.743], [8.079, 9.35, 14.204], [2.047, 8.269, 24.722], [3.806, 8.218, 22.771], [0.283, 1.717, 24.358], [8.631, 9.97, 17.025], [3.797, 6.971, 24.358], [7.239, 1.496, 15.671], [9.043, 8.266, 24.736], [7.264, 4.044, 19.142], [2.043, 5.829, 24.782], [2.031, 3.015, 24.725], [5.542, 9.63, 23.254], [8.972, 0.068, 19.369], [9.039, 0.571, 24.784], [3.792, 0.245, 22.964], [5.547, 8.267, 24.734], [7.308, 2.656, 20.66], [5.618, 0.149, 19.391], [5.542, 4.38, 23.267], [0.031, 3.984, 19.169], [3.782, 2.571, 20.603], [2.048, 9.232, 21.087], [5.582, 5.252, 19.541], [5.534, 0.57, 24.782], [8.994, 9.384, 21.117], [1.894, 4.134, 21.041], [7.286, 1.717, 24.366], [5.652, 4.111, 21.164], [9.038, 9.63, 23.257], [5.583, 9.358, 21.121], [9.045, 5.823, 24.788], [3.796, 2.966, 22.778], [0.209, 6.429, 19.073], [3.794, 5.493, 22.974], [1.905, 5.138, 19.267], [4.055, 1.346, 19.021], [3.857, 4.151, 19.325], [5.672, 10.48, 17.287], [9.03, 3.014, 24.742], [7.284, 2.964, 22.781], [2.041, 9.635, 23.251], [4.889, 0.7, 14.976], [0.289, 5.491, 22.973], [3.712, 7.972, 20.726], [1.992, 1.607, 20.67], [0.31, 2.632, 20.681], [9.107, 1.531, 20.844], [5.588, 1.578, 20.965], [7.359, 9.194, 19.145], [0.327, 7.958, 20.592], [9.036, 6.848, 20.956], [0.286, 8.216, 22.773], [7.295, 6.971, 24.365], [8.98, 5.358, 19.604], [7.296, 8.215, 22.776], [0.538, 2.65, 17.113], [4.0, 6.404, 15.716], [0.37, 9.847, 14.258], [2.66, 8.695, 16.843], [4.13, 9.058, 19.059], [1.488, 9.068, 11.891], [5.503, 2.02, 16.179], [4.516, 1.906, 12.536], [4.271, 7.933, 17.348], [9.708, 8.455, 14.03], [8.672, 8.093, 17.321], [8.966, 4.11, 21.175], [7.268, 6.506, 19.115], [10.495, 9.194, 19.048], [2.626, 10.216, 14.945], [2.075, 10.491, 18.695], [7.063, 7.961, 16.356], [2.126, 6.755, 20.612], [0.051, 1.499, 18.666], [1.9, 3.889, 17.525], [4.807, 6.973, 14.16], [3.177, 7.464, 13.13]]}, "structure_after_r2SCAN": {"cell_angstrom": [10.5, 10.5, 30.0], "elements": "O O O O O O Si Si Si O O O Si O Si Si Si Si O O O O O Si O O O Si O O Si O O O Si O O O Si O O Si O O O O O Si Si O Si O O O O O Si O O Si O Si O Si Si Si O O Si O O O O Hf Hf O Hf Hf O O Hf O O O Hf O O O O O O O Hf O Hf O O O O O Hf Hf O O O Hf Hf Hf O Hf O Hf O O O Hf O Hf O O O O O Hf O O O O O Hf O O Hf O Hf O O O Hf O O Hf Hf O Te O O O O O Te O Te Te Te O O O Sr Sr O O O O Te O", "tags": "1100110000001101000110000111010110110110110000010000101110000101010101111222211212222121212221212122212221121111211212122121111222121111111122121111111111111111111111", "positions_angstrom": [[0.92, 5.039, 12.012], [3.122, 5.347, 10.586], [2.245, 6.961, 5.996], [9.739, 0.756, 5.21], [0.751, 1.038, 11.098], [7.353, 10.182, 9.949], [4.377, 3.445, 6.778], [8.325, 4.834, 6.558], [2.793, 5.748, 6.925], [3.972, 4.904, 6.146], [1.731, 2.239, 8.848], [9.006, 8.667, 5.538], [4.986, 0.259, 12.063], [3.997, 9.595, 12.556], [6.05, 4.673, 8.786], [7.818, 0.29, 11.395], [5.438, 9.182, 6.614], [8.047, 7.608, 6.335], [8.058, 1.578, 6.981], [6.178, 3.695, 12.394], [3.541, 7.857, 10.598], [2.16, 9.079, 7.747], [0.265, 2.458, 6.786], [9.608, 6.411, 8.569], [4.755, 3.789, 8.338], [6.996, 3.941, 9.89], [8.858, 7.393, 16.457], [0.303, 10.012, 11.283], [3.973, 8.956, 5.939], [8.704, 4.358, 11.923], [6.451, 1.424, 6.858], [7.916, 1.913, 11.331], [3.611, 4.278, 12.941], [10.213, 9.863, 7.417], [10.066, 4.739, 11.109], [10.421, 3.428, 10.22], [1.187, 9.284, 5.34], [5.463, 6.03, 9.529], [4.832, 3.189, 13.173], [9.506, 5.06, 7.671], [9.642, 5.981, 10.134], [2.48, 4.491, 11.775], [5.422, 9.258, 8.257], [1.712, 4.614, 7.397], [3.032, 2.526, 6.664], [6.487, 8.022, 6.208], [5.645, 2.652, 6.146], [3.891, 6.483, 9.752], [9.346, 2.083, 6.12], [3.34, 6.514, 8.237], [2.411, 8.58, 6.211], [6.914, 4.845, 7.405], [6.565, -0.045, 12.393], [8.411, 7.38, 7.944], [0.283, 9.381, 9.826], [9.242, 10.086, 11.826], [1.159, 2.382, 10.336], [0.404, 7.352, 8.34], [8.251, 6.157, 5.621], [1.647, 2.975, 7.419], [6.047, 0.08, 6.055], [2.969, 8.455, 12.036], [5.942, 1.275, 8.391], [7.434, 3.469, 11.386], [10.173, 9.781, 5.796], [5.886, 10.434, 9.272], [8.738, 3.546, 5.637], [4.829, 0.24, 10.446], [0.667, 8.96, 8.361], [4.172, 8.669, 15.233], [5.092, 3.212, 14.771], [2.315, 2.98, 11.261], [2.805, 5.194, 18.671], [0.42, 3.192, 23.98], [7.417, 3.186, 23.986], [-1.332, -0.95, 23.688], [-1.327, 5.775, 25.081], [5.66, 6.788, 21.382], [3.796, 5.644, 21.455], [5.671, 4.301, 23.701], [5.587, 9.499, 16.57], [5.671, -0.948, 23.695], [3.922, 4.632, 25.512], [-1.348, 1.772, 23.497], [2.169, 0.522, 25.081], [0.084, 0.16, 17.344], [0.418, -0.618, 25.498], [5.759, 0.173, 19.838], [3.917, 1.82, 25.466], [7.246, 9.42, 15.09], [0.428, 7.075, 25.444], [2.187, 7.024, 23.493], [-1.336, 0.524, 25.08], [7.215, 9.139, 17.954], [2.178, 5.777, 25.081], [5.929, 1.041, 16.44], [7.424, 7.073, 25.458], [5.648, 2.904, 19.828], [0.424, 4.636, 25.504], [0.412, 1.822, 25.447], [3.923, 8.437, 23.977], [7.379, -1.049, 20.18], [7.42, -0.623, 25.506], [2.173, -0.948, 23.686], [3.928, 7.074, 25.456], [5.688, 1.531, 21.393], [4.058, -0.961, 20.048], [3.923, 3.186, 23.989], [-1.625, 2.742, 19.823], [2.224, 1.424, 21.305], [0.41, 8.029, 21.773], [3.978, 4.138, 20.147], [3.915, -0.623, 25.504], [7.468, 8.177, 21.826], [0.164, 3.045, 21.759], [5.667, 0.523, 25.088], [4.016, 2.939, 21.836], [7.419, 8.436, 23.979], [3.963, 8.206, 21.825], [7.426, 4.63, 25.51], [2.177, 1.773, 23.5], [-1.443, 5.229, 19.799], [2.175, 4.299, 23.696], [0.249, 3.901, 19.939], [2.45, 0.181, 19.721], [2.196, 3.052, 20.055], [4.204, 9.445, 17.915], [7.411, 1.82, 25.464], [5.665, 1.77, 23.503], [0.421, 8.441, 23.973], [3.34, 0.928, 15.537], [-1.33, 4.298, 23.695], [2.181, 6.929, 21.459], [0.422, 0.489, 21.41], [-1.301, 1.45, 21.429], [7.483, 0.368, 21.653], [3.997, 0.4, 21.665], [5.774, 8.094, 19.883], [-1.279, 6.76, 21.268], [7.434, 5.668, 21.694], [-1.333, 7.023, 23.495], [5.676, 5.777, 25.088], [7.345, 4.196, 20.329], [5.677, 7.022, 23.498], [-1.109, 1.454, 17.931], [3.374, 5.988, 15.699], [-0.436, 9.267, 14.652], [1.557, 7.595, 17.332], [2.679, 7.823, 19.68], [1.456, 9.134, 12.049], [4.419, 2.181, 16.321], [4.53, 1.685, 12.658], [3.179, 6.927, 17.913], [8.606, 8.244, 14.689], [7.483, 7.242, 17.8], [7.353, 2.937, 21.887], [5.721, 5.389, 19.82], [8.834, 7.946, 19.664], [1.656, 9.548, 15.853], [0.523, 9.253, 19.37], [6.036, 7.342, 16.538], [0.738, 5.669, 20.872], [-1.508, 0.276, 19.499], [0.246, 2.747, 18.172], [4.394, 6.937, 14.548], [2.98, 7.284, 13.168]]}, "run_times": ["melt and quench of 2 cells with the learned potential PET-MAD, 64 runs (166 atoms): 2,461 to 4,590 s each on 4 vCPUs (AMD EPYC, Intel Xeon).", "r²SCAN relaxation, 128 runs (166 atoms): 135 to 1,340 s each on 16 vCPUs (AMD EPYC, Intel Xeon).", "HSE06 single point, 3 runs (166 atoms): 553 to 999 s each on 16 vCPUs (AMD EPYC, Intel Xeon)."]}